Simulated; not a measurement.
{"formula": "La4Cu3Al", "space_group": "Pmm2", "property": "magnetic ground state among collinear orders", "method": {"name": "r²SCAN", "program": "dft", "known_error": "On metals with no moment on V to Ni or in an f shell in our tests, it told rightly whether a magnet has a net moment or is an antiferromagnet in 4 of 7, gave moments to 7 of 18 that have no magnetic order, and made weak magnets' moments several times too large. Its competing phases and elements may have used any of our builds. Put on one zero, their energies agreed within 0.13 meV per atom in nine of ten, but about one magnetic run in fifty ended in another state."}, "notes": ["The moments are spins alone, and a site's is that within a sphere whose radius is about 0.4 of its atom's shortest bond.", "A label such as La1 counts that element's sites, in the structure's order."], "caution": "Some of these results are doubtful; see the notes after them.", "structure": {"cell": {"a": 3.964, "b": 4.552, "c": 11.528}, "sites": [["La", "1a", 0, 0, 0], ["La", "1b", 0, 0.5, 0.3043], ["La", "1c", 0.5, 0, 0.5123], ["La", "1d", 0.5, 0.5, 0.7842], ["Cu", "1a", 0, 0, 0.7081], ["Cu", "1b", 0, 0.5, 0.5903], ["Cu", "1c", 0.5, 0, 0.2078], ["Al", "1d", 0.5, 0.5, 0.0867]], "relaxed_in": "r²SCAN", "starting_structure": "a calculated one from the Alexandria database"}, "values": {"magnetic_order": "antiferromagnetic", "kind_of_order_is_decided_in_this_method": false, "net_moment_μB_per_formula_unit": 0.0, "site_moments_μB": {"La1": [0.1, -0.1], "La2": [0.16, -0.16], "La3": [0.11, -0.11], "La4": [0.1, -0.1]}, "list_of_orders": [{"order": "the ground state's order (spins opposed in all of the La2–La2 pairs at 11.53 Å)", "energy_meV_per_magnetic_atom": -2.3}, {"order": "parallel spins", "energy_meV_per_magnetic_atom": 0}, {"order": "no moments", "energy_meV_per_magnetic_atom": 11.0}]}, "ground_state": {"method": "r²SCAN", "program": "dft", "energy_above_hull_meV_per_atom": 59}, "notes_on_the_results": {"notes": ["A second start reached a lower form with another magnetic state, so the kind of order isn't decided.", "By their coarse meshes of k-points, the list's energies can be several meV off.", "Started from a learned potential's guess instead, DFT relaxes the crystal into another form, with space group Pmm2 and 25.74 Å³ per atom, which is 34 meV per atom lower, and which the energy above the hull doesn't count. That form has no moments.", "The magnetic order is undecided, since the lowest states are too close to rank with confidence. One of them has a net moment of 1.3 μB per formula unit, and the values are for another. Spins are parallel out to 3.85 Å, and opposed in all of the La3–La4 pairs at 3.87 Å and in none of the La1–La4 pairs at 3.91 Å. DFT often gives a metal weak moments that the real one lacks, so this one's may not be real.", "This is the lowest state found from nine collinear starts. The list's distances and energies, per La, are from rougher runs with fewer k-points, on the structure relaxed from parallel spins. With the full k-points, and relaxed only where that promised a gain, this state lies 2.3 meV per La below parallel spins. Relaxing this order promised next to no gain, so its structure is the one to which the parallel start relaxed."]}}